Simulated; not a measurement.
{"material": "Zr₅Si₃ on InAlP₂(110)", "family": "semiconductors under one contact", "design": {"semiconductor": "InAlP2", "face": "(110)", "contact": "Zr5Si3"}, "name": "Zr₅Si₃ on InAlP₂(110)", "semiconductor": "InAlP2", "semiconductor_face": "(110)", "contact": "Zr5Si3", "contact_structure": "Mn₅Si₃ type", "contact_space_group": "P6_3/mcm", "spin": "none, so any magnetic order is left out", "terminating_element": null, "segregated_element": null, "method": "Periodic cells of alternating semiconductor and contact, each with two interfaces and its own orientation of the contact, which takes the strain. The learned potential PET-MAD chose each cell's endings and arrangement. Our DFT code then relaxed all but the semiconductor's middle in r²SCAN (PAW, 480 eV). A barrier joins r²SCAN's Fermi level to the bulk's HSE06 band edges through the electrostatic potential in that middle, with spin–orbit coupling in the valence edge. It and the interface energy are means of the cell's two interfaces. The interface energy is against the bulk semiconductor and the strained contact, whose strain energy is the learned potential's, at the chemical potentials given, which are in the middle of any range that is left free, and against the pure element for any added atoms. That with no reservoir has each cell at the potentials that favour it least, of those that the two crystals allow with the difference between the two mixed elements held as given. A relaxation has settled once its forces are under 0.12 eV/Å and the next step promises under 0.03 eV, or once they are under 0.35 eV/Å and two steps have gained under 0.03 eV.", "check_against_measurements": {"summary": "The calculated electron barriers were compared with 84 published values, for cleanly laid metals and a few silicides on 16 semiconductors, and their difference between two semiconductors under one contact was 0.42 eV off (root mean square), or 0.38 eV without two partly finished cases. Diamond, SiC, GaN and ZnO were then set aside, as their barriers had been 0.6 to 1.2 eV off in separate checks of changing the contact, and on the other eleven it was 0.30 eV off, against 0.58 eV for predicting none, with barriers that were 0.16 eV too low on average, and nearly 0.4 eV on ZnS, ZnTe and CdTe. The difference between two contacts on one III–V crystal was worse than predicting none, and so was that between two nitrides or other such compounds on Si or Ge. On Ge, counting a later comparison, six of the seven contacts that were calculated under 0.35 eV measure 0.49 to 0.60. The ordered alloys, InAs, GaSb, AlSb, AlP, BP, BAs, BeTe, CdSe, the polar faces of CdS, compound contacts on any of these but Si and Ge, hole barriers, interface energies and the effect of changing the face are unchecked.", "properties": {"electron barrier": {"bar": "missed, with an error in a change of 0.42 eV, against a bar of 0.40 and 1.50 for predicting no change, once two partly finished cases are counted", "least_change_taken_as_resolved": "0.45 eV"}}, "failed": {"a barrier's change between two contacts on one III–V crystal": "an error in a change of 0.22 eV, against a bar of 0.40 and 0.17 for predicting no change", "a barrier's change between two nitrides or other such compounds on Si or Ge": "an error in a change of 0.36 eV, against a bar of 0.40 and 0.26 for predicting no change"}}, "notes": ["with one cell, the barrier is that of the arrangement found, and another search could give a different one", "every interface is clean and at 0 K; the search lets the outer 3 to 4 Å of each crystal mix, which for a reactive metal can take up most or all of the contact, as that may be only 11 Å thick", "the search is short and can miss the lowest arrangement, and the barriers have no image lowering or band bending", "the k-mesh is shifted to leave out the zone's centre, so states at a band's very edge aren't sampled; a negative barrier means that the Fermi level lies in the band, and its size is rough", "VASP supplied the band edges' small steps from the k-mesh to the true extrema, and the spin–orbit shift", "the two mixed elements' chemical potentials differ as the energies of formation of InP and AlP do, or as nearly as the contact allows", "InAlP₂ is an ordered crystal, which stands for the alloy with equal parts"], "caution": "Some of these results are doubtful; see the notes after them.", "electron_barrier_eV": 0.92, "hole_barrier_eV": 1.32, "hse06_band_gap_eV": 2.23, "interface_energy_J_per_m2": 0.02, "interface_energy_with_no_reservoir_J_per_m2": 0.88, "values_are": "means over the cells", "cells_without_a_result": 0, "barrier_standard_error_eV": 0.14, "barrier_standard_error_is": "from the 0.14 eV by which such a contact's cells usually scatter", "chemical_potentials_against_the_elements_eV": {"In": -0.36, "Al": -1.1, "P": -0.36, "Zr": -0.7, "Si": -1.17}, "cells": [{"contact_face": "(10-10)", "contact_strains_percent": [2.2, 0.3], "area_angstrom2": 45.7, "formula": "Al12In13P27Si12Zr26", "electron_barrier_eV": 0.92, "hole_barrier_eV": 1.32, "interface_energy_J_per_m2": 0.02, "k_mesh": [6, 4, 1], "largest_force_eV_per_angstrom": 0.102, "relaxation_settled": true, "thickest_mixed_layer_angstrom": 0.2, "contact_atoms": 38, "contact_atoms_over_3.6_angstrom_from_the_semiconductors": 26, "structure_from_the_learned_potential": {"lattice_angstrom": [[0.0, 5.692, 0.0], [-8.024, 0.0, 0.0], [2.832, -2.019, 42.203]], "species": ["Zr", "Si", "Si", "Zr", "Zr", "Zr", "Zr", "Zr", "P", "In", "P", "P", "In", "P", "P", "Al", "Al", "In", "In", "P", "P", "Al", "P", "Al", "P", "In", "In", "P", "P", "Al", "P", "Al", "P", "In", "In", "P", "P", "Al", "P", "Al", "P", "In", "In", "P", "P", "Al", "P", "Al", "P", "P", "P", "In", "In", "Al", "Al", "P", "P", "P", "In", "Zr", "Zr", "P", "Zr", "Zr", "Zr", "Zr", "Si", "Si", "Si", "Si", "Zr", "Zr", "Zr", "Zr", "Si", "Zr", "Zr", "Si", "Zr", "Zr", "Zr", "Zr", "Si", "Si", "Si", "Si", "Zr", "Zr", "Zr", "Zr"], "cartesian_positions_angstrom": [[-5.245, 4.782, -16.248], [-6.303, 1.946, -16.109], [-0.079, 4.802, -16.057], [-1.164, 1.941, -15.981], [-4.188, 1.942, -14.362], [-2.162, 4.77, -14.308], [-7.048, 3.402, -13.816], [-7.03, 0.531, -13.819], [-4.704, 4.928, -13.771], [-1.558, 1.881, -12.859], [-0.583, 4.69, -12.203], [-5.704, 2.109, -12.061], [-3.665, 3.686, -11.658], [-2.056, 1.42, -10.143], [-5.989, 1.09, -10.128], [-0.163, 5.672, -10.095], [-3.899, 5.609, -9.868], [-6.027, 2.788, -8.11], [-1.969, 2.842, -8.037], [-8.003, 4.407, -8.068], [-4.007, 4.339, -7.907], [-4.012, 0.0, -6.018], [-6.018, 1.294, -6.018], [-8.024, 0.0, -6.018], [-2.006, 1.294, -6.018], [-6.018, 2.846, -4.012], [-2.006, 2.846, -4.012], [-4.012, 4.398, -4.012], [-8.024, 4.398, -4.012], [-4.012, 0.0, -2.006], [-6.018, 1.294, -2.006], [-8.024, 0.0, -2.006], [-2.006, 1.294, -2.006], [-6.018, 2.846, 0.0], [-2.006, 2.846, 0.0], [-4.012, 4.398, 0.0], [-8.024, 4.398, 0.0], [-4.012, 0.0, 2.006], [-6.018, 1.294, 2.006], [-8.024, 0.0, 2.006], [-2.006, 1.294, 2.006], [-6.018, 2.846, 4.012], [-2.006, 2.846, 4.012], [-4.012, 4.398, 4.012], [-8.024, 4.398, 4.012], [-4.012, 0.0, 6.018], [-6.018, 1.294, 6.018], [-8.024, 0.0, 6.018], [-2.006, 1.294, 6.018], [-0.004, 4.384, 7.989], [-4.012, 4.398, 8.062], [-2.012, 2.848, 8.004], [-6.015, 2.854, 8.029], [-0.172, 5.653, 9.969], [-3.958, 5.727, 10.066], [-6.078, 1.219, 10.048], [-2.034, 1.419, 10.056], [-0.256, 4.233, 11.93], [-5.304, 2.916, 11.984], [-2.301, 2.78, 12.342], [-6.256, 5.721, 12.392], [-3.499, 5.544, 12.499], [-1.355, 5.639, 14.05], [-7.411, 2.774, 14.103], [-4.372, 1.358, 14.616], [-4.393, 4.19, 14.658], [-1.949, 2.75, 15.032], [-6.812, 5.668, 15.039], [-5.947, 2.756, 16.529], [-2.8, 5.615, 16.517], [-0.36, 4.198, 16.907], [-0.367, 1.354, 16.939], [-3.366, 2.766, 17.474], [-5.385, 5.621, 17.485], [-1.257, 2.782, 19.217], [-6.425, 2.772, 19.222], [-2.331, 5.616, 19.214], [-7.499, 5.61, 19.219], [-3.379, 2.772, 20.945], [-5.405, 5.616, 20.981], [-0.36, 1.346, 21.506], [-0.359, 4.2, 21.513], [-5.952, 2.769, 21.912], [-2.818, 5.62, 21.906], [-1.939, 2.772, 23.35], [-6.836, 5.623, 23.472], [-4.402, 4.197, 23.813], [-4.4, 1.35, 23.818], [-7.392, 2.772, 24.387], [-1.388, 5.616, 24.351]]}, "structure_relaxed_in_r2scan": {"lattice_angstrom": [[0.0, 5.692, 0.0], [-8.024, 0.0, 0.0], [2.814, -2.024, 42.188]], "species": ["Zr", "Si", "Si", "Zr", "Zr", "Zr", "Zr", "Zr", "P", "In", "P", "P", "In", "P", "P", "Al", "Al", "In", "In", "P", "P", "Al", "P", "Al", "P", "In", "In", "P", "P", "Al", "P", "Al", "P", "In", "In", "P", "P", "Al", "P", "Al", "P", "In", "In", "P", "P", "Al", "P", "Al", "P", "P", "P", "In", "In", "Al", "Al", "P", "P", "P", "In", "Zr", "Zr", "P", "Zr", "Zr", "Zr", "Zr", "Si", "Si", "Si", "Si", "Zr", "Zr", "Zr", "Zr", "Si", "Zr", "Zr", "Si", "Zr", "Zr", "Zr", "Zr", "Si", "Si", "Si", "Si", "Zr", "Zr", "Zr", "Zr"], "cartesian_positions_angstrom": [[-5.234, 4.789, -16.231], [-6.303, 1.959, -16.109], [-0.09, 4.795, -16.06], [-1.176, 1.916, -16.025], [-4.203, 1.905, -14.297], [-2.19, 4.732, -14.343], [-7.036, 3.394, -13.824], [-7.052, 0.515, -13.854], [-4.743, 4.919, -13.752], [-1.513, 1.836, -12.89], [-0.617, 4.754, -12.223], [-5.732, 2.104, -12.042], [-3.598, 3.641, -11.629], [-2.063, 1.442, -10.15], [-5.988, 1.102, -10.11], [-0.16, 5.695, -10.097], [-3.894, 5.611, -9.872], [-6.032, 2.794, -8.109], [-1.977, 2.844, -8.036], [-8.01, 4.414, -8.069], [-4.013, 4.334, -7.907], [-4.012, 0.0, -6.018], [-6.018, 1.294, -6.018], [-8.024, 0.0, -6.018], [-2.006, 1.294, -6.018], [-6.018, 2.846, -4.012], [-2.006, 2.846, -4.012], [-4.012, 4.398, -4.012], [-8.024, 4.398, -4.012], [-4.012, 0.0, -2.006], [-6.018, 1.294, -2.006], [-8.024, 0.0, -2.006], [-2.006, 1.294, -2.006], [-6.018, 2.846, 0.0], [-2.006, 2.846, 0.0], [-4.012, 4.398, 0.0], [-8.024, 4.398, 0.0], [-4.012, 0.0, 2.006], [-6.018, 1.294, 2.006], [-8.024, 0.0, 2.006], [-2.006, 1.294, 2.006], [-6.018, 2.846, 4.012], [-2.006, 2.846, 4.012], [-4.012, 4.398, 4.012], [-8.024, 4.398, 4.012], [-4.012, 0.0, 6.018], [-6.018, 1.294, 6.018], [-8.024, 0.0, 6.018], [-2.006, 1.294, 6.018], [-0.007, 4.394, 8.0], [-4.026, 4.408, 8.056], [-2.021, 2.864, 8.004], [-6.02, 2.857, 8.03], [-0.172, 5.672, 9.99], [-3.994, 5.715, 10.073], [-6.082, 1.276, 10.075], [-2.059, 1.394, 10.03], [-0.241, 4.204, 11.916], [-5.233, 2.926, 12.022], [-2.246, 2.684, 12.339], [-6.272, 5.72, 12.388], [-3.502, 5.587, 12.518], [-1.341, 5.614, 14.028], [-7.434, 2.74, 14.061], [-4.379, 1.357, 14.616], [-4.371, 4.189, 14.66], [-1.953, 2.725, 15.062], [-6.799, 5.658, 15.055], [-5.948, 2.755, 16.505], [-2.801, 5.626, 16.508], [-0.36, 4.196, 16.905], [-0.36, 1.345, 16.926], [-3.373, 2.757, 17.493], [-5.374, 5.617, 17.499], [-1.236, 2.784, 19.212], [-6.414, 2.777, 19.205], [-2.321, 5.615, 19.209], [-7.499, 5.61, 19.213], [-3.372, 2.769, 20.933], [-5.392, 5.617, 20.965], [-0.352, 1.346, 21.501], [-0.352, 4.198, 21.507], [-5.952, 2.771, 21.907], [-2.8, 5.618, 21.904], [-1.94, 2.776, 23.339], [-6.822, 5.625, 23.445], [-4.392, 4.194, 23.812], [-4.388, 1.348, 23.803], [-7.403, 2.769, 24.385], [-1.388, 5.624, 24.345]]}}], "notes_on_the_results": {"notes": ["in cell 1 the two interfaces together are rich in the semiconductor's anions, as the search could choose among a face's endings and add atoms; a real contact with fewer to draw on could have another barrier", "the search could add or remove atoms at the chemical potentials given, as if from a reservoir, and the interface energy includes what that gained; had the two crystals been their only source, with pure elements left over or the alloy's proportions shifted, the same cells would give 0.88 J/m², or less if those elements reacted in turn"]}, "run_times": ["structure search with the learned potential PET-MAD (90 atoms): 560 s on 16 vCPUs (AMD EPYC).", "r²SCAN relaxation in our DFT code (90 atoms): 198 s on 16 vCPUs (Intel Xeon).", "r²SCAN single point in our DFT code (90 atoms): 256 s on 16 vCPUs (AMD EPYC)."]}